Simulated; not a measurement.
{"formula": "LiBaCeO3", "space_group": "Cmcm", "property": "relaxed structure and formation energy", "method": {"name": "r²SCAN+U (U = 1 eV on Ce)", "program": "dft", "known_error": "On oxides and halides of Ce and uranium in our tests, it missed measured formation enthalpies by 0.04 eV per atom on average."}, "notes": ["A learned potential took the relaxation's first steps, and DFT finished it. No distortion of lower symmetry was looked for, except any that an order of spins or orbitals brings, so the crystal may be unstable against one.", "The hull is built from a list of measured and predicted phases of these elements, in the same method. Most of those were relaxed by a learned potential and then loosely by DFT, which in a few left the potential's cell as it was.", "The energies of the metals with a U, and of O₂, F₂ and Cl₂, each have a shift that is fitted to measured formation enthalpies.", "A label such as O1 counts that element's sites, in the structure's order.", "The formation energy is relative to bcc Li, bcc Ba, Ce's fitted energy and O₂'s fitted energy.", "Our list of phases has no other structure of this formula, so none was compared.", "The electrons with a U may settle in several states, and this is the lowest that a search found in this cell. The moment on Ce is the spin alone, without the orbital moment, which opposes the spin and is usually larger.", "Its gap is called direct or indirect in the zone of the magnetic cell, which is twice as large as the crystal's primitive cell and folds its bands.", "In our tests on UO₂, CeO₂ and CeF₃, the gap in r²SCAN+U was about 1 to 3 eV too narrow (against the measured gaps in Chen and Kaltsoyannis, J. Phys. Chem. C 126, 11426, 2022; Lukens et al., Chemical Science, 2023; and Itoh et al., Journal of Luminescence, 2009).", "r²SCAN+U can choose the wrong magnetic order, or give one to a crystal that really has none."], "structure": {"cell": {"a": 3.621, "b": 11.587, "c": 9.184}, "sites": [["Li", "4c", 0, 0.4703, 0.25], ["Ba", "4c", 0, 0.745, 0.25], ["Ce", "4a", 0, 0, 0], ["O", "4c", 0, 0.0636, 0.25], ["O", "8f", 0, 0.3789, 0.079]], "relaxed_in": "r²SCAN+U (U = 1 eV on Ce)", "before_relaxation": {"source": "a calculated one from the Alexandria database", "space_group": "Cmcm", "cell": {"a": 3.627, "b": 11.79, "c": 9.109}, "sites": [["Li", "4c", 0, 0.4698, 0.25], ["Ba", "4c", 0, 0.7427, 0.25], ["Ce", "4a", 0, 0, 0], ["O", "4c", 0, 0.0606, 0.25], ["O", "8f", 0, 0.3808, 0.073]]}}, "values": {"formation_energy_eV_per_atom": -3.034, "energy_above_hull_meV_per_atom": 18, "band_gap_eV": 0.53, "gap_is_direct": false, "least_direct_gap_eV": 0.55, "density_g_per_cm3": 5.73, "volume_Å3_per_atom": 16.05, "magnetic_order": "antiferromagnetic", "kind_of_order_is_decided_in_this_method": true, "net_moment_μB_per_formula_unit": 0.0, "dimensions_of_bonding": 3, "is_polar": false, "nearest_neighbours_Å": {"Li–O": 1.89, "Ce–O": 2.4, "Ba–O": 2.77}, "neighbours": {"Li": "4 O (2 at 1.89 and 2 at 2.11 Å) [LiO₄ tetrahedron, uneven bonds, angles 107 to 118°]", "Ba": "8 O (2 at 2.77, 4 at 2.85 and 2 at 3.35 Å) and 3 Li at 3.18 Å [1 more O at 3.69 Å]", "Ce": "6 O (4 at 2.40 and 2 at 2.41 Å) [CeO₆ octahedron, angles 82 to 98°]", "O1": "2 Li at 2.11 Å (118° apart), 2 Ce at 2.41 Å and 2 Ba at 2.77 Å", "O2": "1 Li at 1.89 Å, 2 Ce at 2.40 Å and 3 Ba (2 at 2.85 and 1 at 3.35 Å)"}, "shortest_distances_of_other_pairs_Å": {"Li–Ce": 2.94, "Li–Li": 3.62, "Ba–Ba": 3.62, "Ce–Ce": 3.62, "Ba–Ce": 3.74}, "lowest_mixture_of_other_formulas": [{"formula": "BaCe2O4", "space_group": "Pnma", "share_of_atoms": 0.583, "formation_energy_eV_per_atom": -3.552, "structure_is_from": "the Materials Project"}, {"formula": "Li2O", "space_group": "Fm-3m", "share_of_atoms": 0.25, "formation_energy_eV_per_atom": -2.031, "structure_is_from": "the Materials Project"}, {"formula": "BaO", "space_group": "Fm-3m", "share_of_atoms": 0.167, "formation_energy_eV_per_atom": -2.833, "structure_is_from": "the Materials Project"}], "energy_above_that_mixture_meV_per_atom": 18}, "notes_on_the_results": {"notes": ["Through its 4 O, Li shares edges with 3 Ba and 4 Ce, and corners with 2 Li (Li–O–Li 118°) and 4 Ba. Through its 8 O, Ba shares faces with 2 Ba, edges with 3 Li, 4 Ba and 6 Ce, and corners with 4 Li and 4 Ce. Through its 6 O, Ce shares edges with 4 Li, 6 Ba and 2 Ce, and corners with 4 Ba and 2 Ce (Ce–O–Ce 144°).", "Occupations of the f shells' natural orbitals, out of 1 for each spin, with U = 1 eV on Ce: Ce, majority 0.98, 0.05, 0.04, 0.03, 0.01 × 3 and minority 0.04, 0.03 × 2, 0.01 × 3, 0.00."]}, "run_times": {"relaxation_and_ground_state": ["The learned potential PET-MAD, first guess at the structure, which DFT may not use (12 atoms): 9 s on 4 vCPUs (AMD EPYC).", "r²SCAN+U single point, 9 runs: from 24 s (12 atoms, 96 k-points, light settings) to 2.4 min (12 atoms, 192 k-points, spin-polarised) on 4 vCPUs (Intel Xeon), summing to 9.8 min.", "r²SCAN+U single point, 9 runs (spin-polarised): from 36 s (24 atoms, 48 k-points, light settings) to 1.9 min (48 atoms, 48 k-points, light settings) on 16 vCPUs (Intel Xeon), summing to 9.3 min.", "r²SCAN+U search for the lowest filling of the orbitals, 2 runs (spin-polarised, light settings): 19 s (12 atoms, 12 k-points) and 42 s (24 atoms, 8 k-points) on 4 vCPUs (Intel Xeon).", "r²SCAN+U relaxation (12 atoms, 96 k-points, spin-polarised, 9 steps): 1.8 min on 16 vCPUs (Intel Xeon).", "r²SCAN+U single point with band energies, 2 runs (24 atoms, 96 k-points, spin-polarised): 47 s (bands at 106 k-points) and 47 s (bands at 10 k-points) on 16 vCPUs.", "Together these used 4.1 vCPU-hours."]}}